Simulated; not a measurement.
{"formula": "Ba7Fe(BO3)6", "space_group": "P-1", "property": "surface energy and band edges", "of": {"face": "(0 0 1)", "terminations": ["Ba, with 3 O at 0.38 Å beneath it as cut", "BO, with BaO2 at 0.41 Å beneath it as cut"]}, "method": {"name": "r²SCAN on a slab, with HSE06 for the band edges that are marked so", "program": "dft", "known_error": "Magnets with a gap are untested, and on ten faces of other crystals ionisation energies were on average 0.8 eV too low in r²SCAN and 0.4 eV off in HSE06, and up to 1.7 and 1.1 too low."}, "notes": ["The slab was started in the crystal's magnetic order, and no other was tried at the face.", "The band edges are the crystal's own, and leave out the face's states in the gap, which either side may hold.", "The moments are sizes, for each element's outermost atoms, however deep those lie. Each is within a sphere whose radius is about 0.4 of its atom's shortest bond, so a change in that bond at the face changes the value by that alone.", "The cut breaks 15.9 Ba–O (2.61 to 3.08 Å) and 1.6 B–O (1.40 Å) bonds per nm², for the two new faces together.", "The slab's two sides differ, so its energy and stress are their means, and any pair of numbers is in the order of the terminations.", "The slab's atoms weren't shaken in DFT, so any distortion that orders the orbitals at the face may have been missed. In our tests with a U on six faces whose ions have a choice of orbitals, shaking lowered two surface energies, by 12 and 23%.", "The slab is bare and stoichiometric. A learned potential (PET-OMat) chose its cut and starting positions, from which r²SCAN relaxed it, with its middle held. A reconstruction may have been missed.", "The remaining notes are on the crystal's structure and ground state.", "r²SCAN can choose the wrong magnetic order, or give one to a crystal that really has none."], "caution": "Some of these results are doubtful; see the notes after them.", "values": {"mean_surface_energy_J_per_m2": 0.69, "ionisation_energy_eV": [3.86, 5.58], "electron_affinity_eV": [3.32, 5.03], "ionisation_energy_hse06_eV": [4.66, 6.49], "electron_affinity_hse06_eV": [3.53, 5.36], "filled_surface_states_above_valence_top_eV": 0.31, "mean_tensile_surface_stress_averaged_over_directions_N_per_m": -0.3, "outer_atoms_move_out_from_slab_middle_A": [{"Ba": -0.33}, {"O": -0.23, "B": -0.1}], "moment_within_spheres_of_topmost_atoms_μB": [{"Fe": 2.99}, {"Fe": 3.29}], "their_moment_within_spheres_in_the_crystal_μB": [{"Fe": 3.31}, {"Fe": 3.31}]}, "structure": {"cell": {"a": 8.081, "b": 8.091, "c": 8.336, "alpha": 106.02, "beta": 105.34, "gamma": 105.82}, "sites": [["Ba", "1a", 0, 0, 0], ["Ba", "2i", 0.1712, 0.6586, 0.2648], ["Ba", "2i", 0.2665, 0.1691, 0.6628], ["Ba", "2i", 0.342, 0.7243, 0.8264], ["Fe", "1h", 0.5, 0.5, 0.5], ["B", "2i", 0.0666, 0.3116, 0.3855], ["B", "2i", 0.3127, 0.3858, 0.0583], ["B", "2i", 0.3782, 0.069, 0.3156], ["O", "2i", 0.0021, 0.3067, 0.2157], ["O", "2i", 0.0409, 0.7725, 0.5367], ["O", "2i", 0.2031, 0.0067, 0.3127], ["O", "2i", 0.2081, 0.4492, 0.9488], ["O", "2i", 0.2549, 0.4226, 0.4972], ["O", "2i", 0.3107, 0.2087, 0.9951], ["O", "2i", 0.4279, 0.5038, 0.2347], ["O", "2i", 0.4525, 0.9604, 0.225], ["O", "2i", 0.4997, 0.2553, 0.4265]], "relaxed_in": "r²SCAN", "starting_structure": "a guess, made by putting other elements into another crystal's structure, and relaxing or resizing it with learned potentials", "slab": {"atoms": 96, "thickness_A": 22.4, "surface_cell": {"a": 8.08, "b": 8.09, "gamma": 74.2}}}, "ground_state": {"method": "r²SCAN", "program": "dft", "energy_above_hull_meV_per_atom": 15, "magnetic_order": "ferromagnetic", "kind_of_order_is_decided_in_this_method": false}, "notes_on_the_results": {"notes": ["Relaxing moves O atoms by up to 1.6 Å, so the values are of a face that has rearranged, and may no longer end as it was cut.", "In r²SCAN+U (U = 2.5 eV on Fe) the crystal is a metal. Here it's relaxed and cut without the U, which our slabs keep only for closed shells, or for magnets with a clear gap. The slab's d or f electrons may still have settled in other orbitals than the crystal's, which isn't checked directly.", "The remaining notes are on the crystal's structure and ground state.", "The crystal's relaxation began in space group R-3 with 32 atoms in the primitive cell, and didn't keep that symmetry.", "The magnetic order is undecided, since the lowest states are too close to rank with confidence. The spins lie 8.1 Å or more apart and hardly couple, so they would be paramagnetic at all but the lowest temperatures.", "Without a U, the gap in r²SCAN of a compound with moments on an open d shell can be several times too narrow."]}, "run_times": {"this_property": ["The learned potential PET-OMat, first guess at the structure, which DFT may not use (32 atoms): 16 s on 4 vCPUs (AMD EPYC).", "The learned potential PET-OMat, screening and relaxations of candidate slabs, 6 runs: from 9 s (at most 96 atoms) to 14 min (at most 96 atoms, 12 faces) on 16 vCPUs, summing to 32 min.", "r²SCAN relaxation in a fixed cell, 10 runs (spin-polarised, cell with vacuum): from 2.5 min (64 atoms, 9 k-points, 10 steps) to 27 min (192 atoms, 12 k-points, 12 steps) on 16 vCPUs, summing to 1.7 h.", "r²SCAN single point, 21 runs (spin-polarised): from 30 s (64 atoms, 4 k-points, cell with vacuum) to 18 min (192 atoms, 24 k-points, cell with vacuum) on 16 vCPUs (AMD EPYC), summing to 1.9 h.", "r²SCAN single point with band energies, 6 runs (spin-polarised): from 14 s (32 atoms, 3×3×3 k-mesh, bands at 1 k-point) to 22 min (192 atoms, 24 k-points, bands at 14 k-points, cell with vacuum) on 16 vCPUs (AMD EPYC), summing to 56 min.", "HSE06 single point with band energies (32 atoms, 3×3×3 k-mesh, bands at 4 k-points, spin-polarised): 66 s on 32 vCPUs (AMD EPYC).", "HSE06 single point, 2 runs (128 atoms, 6 k-points, spin-polarised, cell with vacuum): 30 to 34 min each on 32 vCPUs (Intel Xeon).", "HSE06 single point, 2 runs (64 atoms, 4 k-points, spin-polarised, cell with vacuum): 2.8 to 3.4 min each on 16 vCPUs (AMD EPYC).", "Together these used 117 vCPU-hours.", "These runs were for 5 cuts of its faces together."]}}